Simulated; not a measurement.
{"formula": "Mg6Cu16Si7", "space_group": "Fm-3m", "property": "Raman spectrum", "method": {"name": "harmonic modes at Γ, from force constants by perturbation theory in r²SCAN", "program": "The DFT code, with our own scripts for the modes and their symmetries", "known_error": "In our tests on 8 metals, half of 23 measured Raman lines were met within 2.1%, but three were 13 to 15% off."}, "notes": ["The lines' areas aren't calculated.", "The k-points can move a metal's low modes far: in our tests a denser mesh raised one by half in one metal, and made a large imaginary one real in another."], "caution": "Some of these results are doubtful; see the notes after them.", "structure": {"cell": {"a": 11.584}, "sites": [["Mg", "24e", 0.2965, 0, 0], ["Cu", "32f", 0.1201, 0.1201, 0.1201], ["Cu", "32f", 0.3319, 0.3319, 0.3319], ["Si", "4a", 0, 0, 0], ["Si", "24d", 0, 0.25, 0.25]], "relaxed_in": "r²SCAN", "starting_structure": "a measured one from the Crystallography Open Database"}, "values": {"lines_allowed_by_symmetry": 11, "strongest_line_cm-1": null, "strongest_line_percent_of_area": null, "strongest_line_efficiency_1e-9_per_cm_per_sr": null, "total_efficiency_1e-9_per_cm_per_sr": null, "lines": [{"frequency_cm-1": 98, "symmetry": "Eg", "kinetic_energy_and_motion": "Cu 71%, Mg 29%"}, {"frequency_cm-1": 114, "symmetry": "T2g", "kinetic_energy_and_motion": "Cu 96%"}, {"frequency_cm-1": 139, "symmetry": "T2g", "kinetic_energy_and_motion": "Cu 100%"}, {"frequency_cm-1": 144, "symmetry": "T2g", "kinetic_energy_and_motion": "Cu 99%"}, {"frequency_cm-1": 154, "symmetry": "A1g", "kinetic_energy_and_motion": "Cu 93%"}, {"frequency_cm-1": 178, "symmetry": "Eg", "kinetic_energy_and_motion": "Mg 70%, Cu 30%"}, {"frequency_cm-1": 198, "symmetry": "A1g", "kinetic_energy_and_motion": "Cu 77%, Mg 23%"}, {"frequency_cm-1": 209, "symmetry": "A1g", "kinetic_energy_and_motion": "Mg 70%, Cu 30%"}, {"frequency_cm-1": 215, "symmetry": "Eg", "kinetic_energy_and_motion": "Cu 98%"}, {"frequency_cm-1": 216, "symmetry": "T2g", "kinetic_energy_and_motion": "Cu 94%"}, {"frequency_cm-1": 259, "symmetry": "T2g", "kinetic_energy_and_motion": "Mg 89%"}], "optical_modes_by_where_symmetry_allows_them": {"Raman": "3A1g + 3Eg + 5T2g", "infrared": "9T1u", "neither Raman nor infrared": "3A2u + 3Eu + 3T1g + 5T2u"}}, "ground_state": {"method": "r²SCAN", "program": "dft", "energy_above_hull_meV_per_atom": 0, "magnetic_order": "none"}, "notes_on_the_results": {"notes": ["In r²SCAN the crystal has no gap, so any laser would be in resonance.", "A separate calculation of its harmonic spectrum, by frozen waves, found no imaginary mode at its own wavevectors."]}, "run_times": {"this_property": ["r²SCAN DFPT Γ-point phonons with their ground state (29 atoms, 6×6×6 k-mesh): 77 min on 16 vCPUs (AMD EPYC)."]}}